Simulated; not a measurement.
{"formula": "C3H3N3O2", "space_group": "P2_1/c", "property": "effective masses", "method": {"name": "r²SCAN+rVV10 without spin–orbit coupling or phonons, as the bare bands' conductivity masses, averaged over each edge's carriers at 300 K", "program": "The DFT code and BoltzTraP2 26.3.1"}, "notes": ["A carrier's mass is the harmonic mean over directions.", "The distance to the next band is the least at one k-point, among the states within 0.1 eV of the edge.", "Coordinates of k are in the reciprocal axes of the conventional cell.", "The remaining notes are on the crystal's structure and ground state.", "In a crystal of molecules, the gap in r²SCAN+rVV10 was typically 35 to 45% narrower than by G₀W₀ in our tests."], "values": {"electron_mass_mₑ": 3.3, "electron_masses_by_direction_mₑ": {"along b": 1.7, "at 8° from the normal to the bc plane": 3.8, "at 8° from c": 15}, "electron_density_of_states_mass_mₑ": 5.0, "effective_density_of_conduction_states_at_300_K_per_cm3": 2.8e+20, "conduction_bottom_at": "zone-boundary point k = (0.5, 0, 0)", "distance_to_the_next_conduction_band_eV": 0.0, "hole_mass_mₑ": 3.5, "hole_masses_by_direction_mₑ": {"at 9° from a": 2.4, "along b": 4.4, "at 9° from the normal to the ab plane": 4.6}, "hole_density_of_states_mass_mₑ": 4.8, "effective_density_of_valence_states_at_300_K_per_cm3": 2.6e+20, "valence_top_at": "near k = (0.59, 0, −0.32)", "distance_to_the_next_valence_band_eV": 0.0}, "structure": {"cell": {"a": 6.812, "b": 9.838, "c": 6.914, "beta": 116.66}, "sites": [["C", "4e", 0.0452, 0.0974, 0.3015], ["C", "4e", 0.2439, 0.6653, 0.4658], ["C", "4e", 0.253, 0.5252, 0.4773], ["H", "4e", 0.0186, 0.1165, 0.7636], ["H", "4e", 0.2005, 0.0923, 0.4444], ["H", "4e", 0.37, 0.0433, 0.0941], ["O", "4e", 0.3653, 0.6197, 0.0726], ["O", "4e", 0.4345, 0.2115, 0.7386], ["N", "4e", 0.0586, 0.7095, 0.293], ["N", "4e", 0.0679, 0.0155, 0.8049], ["N", "4e", 0.4004, 0.7423, 0.1077]], "relaxed_in": "r²SCAN+rVV10", "starting_structure": "a measured one from the Crystallography Open Database"}, "ground_state": {"method": "r²SCAN+rVV10", "program": "dft", "energy_above_hull_meV_per_atom": 448, "magnetic_order": "none"}, "notes_on_the_results": {"notes": ["The remaining notes are on the crystal's structure and ground state.", "Its volume ends 6% smaller than in the measured structure from which it began. The calculation leaves out thermal and zero-point expansion.", "Another structure of this formula, in space group P2_1/c too, made of separate C₃H₃O₂N₃ molecules whose atoms are bonded differently, lies 78 meV per atom below the crystal."], "on_the_method": {"known_error": "We have no test on crystals of molecules or on bands as narrow as its electrons' and holes', whose masses depend strongly on the functional, and whose real carriers often hop as small polarons."}}, "run_times": {"this_property": ["r²SCAN+rVV10 single point with band energies, 5 runs (44 atoms, 24 k-points): from 11 s (bands at 50 k-points) to 53 s (bands at 320 k-points) on 16 vCPUs (AMD EPYC), summing to 2.5 min.", "BoltzTraP2, band interpolation and Boltzmann transport (44 atoms, 8 bands, 536 irreducible k-points): 6 s on 4 vCPUs (Intel Xeon).", "Together these used 41 vCPU-minutes."]}}